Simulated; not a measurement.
{"formula": "Na6O(SO4)2", "space_group": "Fm-3m", "property": "shifts of the vibrations at Γ with pressure", "method": {"name": "harmonic modes at Γ, from force constants by perturbation theory in r²SCAN, in cells with 2% less and more volume, with the shape and atoms relaxed", "program": "The DFT code, with our own scripts for the modes and their slopes", "known_error": "In our tests on 14 insulators without moments, half of 62 measured slopes, all under 10 cm⁻¹ per GPa, were met within 0.4, and nine in ten within 1.1."}, "notes": ["A Grüneisen parameter is −d ln ν/d ln V, and a slope is that times the frequency over the bulk modulus, both at zero pressure and 0 K.", "Under 50 cm⁻¹ neither a Grüneisen parameter nor a slope counts as a value, since a small error in the forces can change them much.", "In our tests, two codes' Grüneisen parameters differed by up to 0.15 for lines above 170 cm⁻¹, and mostly by up to 0.4 for those from 90 to 150, and none under 90 was compared. For a line near 90 cm⁻¹ that pressure softens fast, they were −5.9 and −4.4.", "Polar modes are taken at their transverse frequencies.", "The remaining notes are on the crystal's structure and ground state.", "The gap in r²SCAN is typically 20 to 30% too narrow, by our tests."], "values": {"highest_mode_slope_cm-1_per_GPa": 6.9, "highest_mode_gruneisen_parameter": 0.3, "least_gruneisen_parameter_of_modes_from_50_cm-1": 0.1, "modes": [{"frequency_cm-1": 49, "symmetry": "T1g", "allowed_in": "neither Raman nor infrared", "gruneisen_parameter": null, "slope_cm-1_per_GPa": null, "kinetic_energy_and_motion": "O 58%, Na 42%; turns SO₄ groups"}, {"frequency_cm-1": 138, "symmetry": "T2g", "allowed_in": "Raman", "gruneisen_parameter": 0.6, "slope_cm-1_per_GPa": 1.8, "kinetic_energy_and_motion": "O 51%, S 31%, Na 17%; shifts SO₄ groups"}, {"frequency_cm-1": 139, "symmetry": "T2u", "allowed_in": "neither Raman nor infrared", "gruneisen_parameter": 0.1, "slope_cm-1_per_GPa": 0.1, "kinetic_energy_and_motion": "Na 61%, O 39%"}, {"frequency_cm-1": 179, "symmetry": "T1u", "allowed_in": "infrared", "gruneisen_parameter": 1.99, "slope_cm-1_per_GPa": 7.3, "kinetic_energy_and_motion": "Na 51%, O 35%"}, {"frequency_cm-1": 193, "symmetry": "T1g", "allowed_in": "neither Raman nor infrared", "gruneisen_parameter": 3.33, "slope_cm-1_per_GPa": 13.2, "kinetic_energy_and_motion": "Na 58%, O 42%"}, {"frequency_cm-1": 200, "symmetry": "Eg", "allowed_in": "Raman", "gruneisen_parameter": 1.66, "slope_cm-1_per_GPa": 6.8, "kinetic_energy_and_motion": "Na 100%"}, {"frequency_cm-1": 218, "symmetry": "T2u", "allowed_in": "neither Raman nor infrared", "gruneisen_parameter": 3.05, "slope_cm-1_per_GPa": 13.6, "kinetic_energy_and_motion": "O 61%, Na 39%; turns SO₄ groups"}, {"frequency_cm-1": 229, "symmetry": "T1u", "allowed_in": "infrared", "gruneisen_parameter": 1.51, "slope_cm-1_per_GPa": 7.1, "kinetic_energy_and_motion": "Na 91%"}, {"frequency_cm-1": 230, "symmetry": "T2g", "allowed_in": "Raman", "gruneisen_parameter": 2.48, "slope_cm-1_per_GPa": 11.7, "kinetic_energy_and_motion": "Na 82%"}, {"frequency_cm-1": 291, "symmetry": "A1g", "allowed_in": "Raman", "gruneisen_parameter": 1.05, "slope_cm-1_per_GPa": 6.3, "kinetic_energy_and_motion": "Na 100%"}, {"frequency_cm-1": 359, "symmetry": "T1u", "allowed_in": "infrared", "gruneisen_parameter": 1.34, "slope_cm-1_per_GPa": 9.9, "kinetic_energy_and_motion": "O 82%, Na 18%"}, {"frequency_cm-1": 451, "symmetry": "Eu", "allowed_in": "neither Raman nor infrared", "gruneisen_parameter": 0.3, "slope_cm-1_per_GPa": 2.7, "kinetic_energy_and_motion": "O 100%; bends SO₄ groups"}, {"frequency_cm-1": 477, "symmetry": "Eg", "allowed_in": "Raman", "gruneisen_parameter": 0.43, "slope_cm-1_per_GPa": 4.2, "kinetic_energy_and_motion": "O 100%; bends SO₄ groups"}, {"frequency_cm-1": 611, "symmetry": "T1u", "allowed_in": "infrared", "gruneisen_parameter": 0.18, "slope_cm-1_per_GPa": 2.2, "kinetic_energy_and_motion": "O 77%, S 22%; bends SO₄ groups"}, {"frequency_cm-1": 618, "symmetry": "T2g", "allowed_in": "Raman", "gruneisen_parameter": 0.18, "slope_cm-1_per_GPa": 2.3, "kinetic_energy_and_motion": "O 80%, S 20%; bends SO₄ groups"}, {"frequency_cm-1": 984, "symmetry": "A2u", "allowed_in": "neither Raman nor infrared", "gruneisen_parameter": 0.28, "slope_cm-1_per_GPa": 5.6, "kinetic_energy_and_motion": "O 100%; stretches S–O symmetrically"}, {"frequency_cm-1": 989, "symmetry": "A1g", "allowed_in": "Raman", "gruneisen_parameter": 0.3, "slope_cm-1_per_GPa": 6.2, "kinetic_energy_and_motion": "O 100%; stretches S–O symmetrically"}, {"frequency_cm-1": 1116, "symmetry": "T2g", "allowed_in": "Raman", "gruneisen_parameter": 0.28, "slope_cm-1_per_GPa": 6.5, "kinetic_energy_and_motion": "O 55%, S 45%; stretches S–O antisymmetrically"}, {"frequency_cm-1": 1133, "symmetry": "T1u", "allowed_in": "infrared", "gruneisen_parameter": 0.3, "slope_cm-1_per_GPa": 6.9, "kinetic_energy_and_motion": "O 55%, S 45%; stretches S–O antisymmetrically"}], "bulk_modulus_GPa": 49}, "structure": {"cell": {"a": 9.627}, "sites": [["Na", "24e", 0.2367, 0, 0], ["S", "8c", 0.25, 0.25, 0.25], ["O", "4a", 0, 0, 0], ["O", "32f", 0.3389, 0.3389, 0.3389]], "relaxed_in": "r²SCAN", "starting_structure": "a calculated one from the Materials Project"}, "ground_state": {"method": "r²SCAN", "program": "dft", "energy_above_hull_meV_per_atom": 0, "magnetic_order": "none"}, "notes_on_the_results": {"notes": ["A separate calculation of its harmonic spectrum, by frozen waves, found no imaginary mode at its own wavevectors."]}, "run_times": {"this_property": ["r²SCAN relaxation in a fixed cell, 3 runs (17 atoms, 6×6×6 k-mesh): from 10 s to 11 s (both of those: 4 steps) on 16 vCPUs (AMD EPYC), summing to 32 s.", "r²SCAN DFPT Γ-point phonons with their ground state, 3 runs (17 atoms, 4×4×4 k-mesh): 11 to 24 s each on 16 vCPUs, summing to 59 s.", "Together these used 24 vCPU-minutes."]}}